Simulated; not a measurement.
{"formula": "BiCu6Se6", "space_group": "Pnma", "property": "electric field gradients and quadrupole couplings", "method": {"name": "r²SCAN", "program": "dft", "known_error": "In our tests on 74 crystals, 83 quadrupole couplings of various elements lay typically 10% from the measured ones, and within 25% four times in five, though small ones can be far off."}, "notes": ["The gradients are for atoms at rest. Vzz is the tensor's principal value of largest size. A coupling is the size of eQVzz/h, for the isotope's tabulated quadrupole moment Q (Stone, IAEA, INDC(NDS)-0833, 2021, and for Bi arXiv:2503.19488). A site's number counts its element's sites in the structure's order. The gradients are calculated with harder PAW data than usual, which can change the gradients at elements other than Bi by about a tenth.", "Spin–orbit coupling is left out, which can move the gradients at and beside Bi. In our tests it moved some heavy elements' by next to nothing, and Bi's in Bi₂Se₃ by over half."], "caution": "Some of these results are doubtful; see the notes after them.", "values": {"sites": {"Bi": {"Vzz_1e21_V_per_m2": -19.0, "asymmetry": 0.08, "Vzz_axis": "along c", "isotope": "209Bi", "quadrupole_coupling_size_MHz": 194, "highest_NQR_line_MHz": 32.3}, "Cu1": {"Vzz_1e21_V_per_m2": -4.15, "asymmetry": 0.48, "isotope": "63Cu", "quadrupole_coupling_size_MHz": 22.1, "highest_NQR_line_MHz": 11.4}, "Cu2": {"Vzz_1e21_V_per_m2": -2.46, "asymmetry": 0.47, "isotope": "63Cu", "quadrupole_coupling_size_MHz": 13.1, "highest_NQR_line_MHz": 6.77}, "Cu3": {"Vzz_1e21_V_per_m2": 2.95, "asymmetry": 0.93, "isotope": "63Cu", "quadrupole_coupling_size_MHz": 15.7, "highest_NQR_line_MHz": 8.9}, "Cu4": {"Vzz_1e21_V_per_m2": 1.08, "asymmetry": 0.0, "isotope": "63Cu", "quadrupole_coupling_size_MHz": 5.77, "highest_NQR_line_MHz": 2.88}, "Cu5": {"Vzz_1e21_V_per_m2": 4.03, "asymmetry": 0.18, "isotope": "63Cu", "quadrupole_coupling_size_MHz": 21.4, "highest_NQR_line_MHz": 10.8}, "Cu6": {"Vzz_1e21_V_per_m2": 1.08, "asymmetry": 0.92, "isotope": "63Cu", "quadrupole_coupling_size_MHz": 5.77, "highest_NQR_line_MHz": 3.27}, "Se1": {"Vzz_1e21_V_per_m2": -13.3, "asymmetry": 0.28}, "Se2": {"Vzz_1e21_V_per_m2": 40.1, "asymmetry": 0.03}, "Se3": {"Vzz_1e21_V_per_m2": -12.7, "asymmetry": 0.23}, "Se4": {"Vzz_1e21_V_per_m2": 32.5, "asymmetry": 0.23}, "Se5": {"Vzz_1e21_V_per_m2": -2.61, "asymmetry": 0.47}, "Se6": {"Vzz_1e21_V_per_m2": 16.0, "asymmetry": 0.51}}}, "structure": {"cell": {"a": 9.625, "b": 3.984, "c": 27.059}, "sites": [["Bi", "4c", 0.1021, 0.25, 0.1402], ["Cu", "4c", 0.0294, 0.25, 0.6151], ["Cu", "4c", 0.0728, 0.25, 0.523], ["Cu", "4c", 0.0826, 0.25, 0.9935], ["Cu", "4c", 0.1614, 0.25, 0.7606], ["Cu", "4c", 0.1738, 0.25, 0.287], ["Cu", "4c", 0.278, 0.25, 0.4454], ["Se", "4c", 0.0243, 0.25, 0.435], ["Se", "4c", 0.1388, 0.25, 0.8999], ["Se", "4c", 0.2146, 0.25, 0.6729], ["Se", "4c", 0.3211, 0.25, 0.8329], ["Se", "4c", 0.3324, 0.25, 0.5341], ["Se", "4c", 0.4808, 0.25, 0.2684]], "relaxed_in": "r²SCAN", "starting_structure": "a calculated one from the Materials Project"}, "ground_state": {"method": "r²SCAN", "program": "dft", "energy_above_hull_meV_per_atom": 28, "magnetic_order": "none"}, "notes_on_the_results": {"notes": ["Among the atoms of Bi, Vzz lies along 2 different directions.", "By Löwdin's projections, Bi's p orbital along the axis of Vzz holds 0.84 electrons, and the two across it 0.77 each on average. These counts move charge from anions to cations, so they compare only between sites with like neighbours, and to about 0.03 electron. In our tests an imbalance of under 0.2 electron followed the gradient poorly.", "At Cu1, Cu2, Cu3, Cu4, Cu5, Cu6, Se1, Se2, Se3, Se4, Se5 and Se6, a coarser mesh of k-points may change the gradient by up to a quarter, or by 0.04 × 10²¹ V/m² where it is small.", "Where the asymmetry is near 1, Vzz's sign and axis say little.", "The remaining notes are on the crystal's structure and ground state.", "The ground state's Fermi level lies about 0.5 eV below a gap of about 0.3 eV, with 4 holes between them for every 52 atoms."]}, "run_times": {"this_property": ["r²SCAN single point with electric field gradients (52 atoms, 96 k-points, 800 eV cutoff): 3.9 min on 32 vCPUs (AMD EPYC).", "r²SCAN single point with electric field gradients (52 atoms, 64 k-points, 800 eV cutoff): 12 min on 16 vCPUs (Intel Xeon).", "r²SCAN single point (52 atoms, 84 k-points): 8.4 min on 16 vCPUs (Intel Xeon).", "Together these used 7.6 vCPU-hours."]}}